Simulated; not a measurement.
{"formula": "La6SeCl8", "space_group": "R-3", "property": "optical response and colour of a metal", "method": {"name": "r²SCAN+rVV10", "program": "dft", "known_error": "In our tests on 21 metals, its reflectance near 633 nm missed the measured one by 4 percentage points in the median, but by 19 to 28 in copper, TiN and AuAl₂, and in an earlier test by 38 in VN."}, "notes": ["The spectrum is that of independent particles, without local fields or spin–orbit coupling. The free electrons' damping isn't calculated, but taken as 0.1 eV. The transitions between bands are smeared by 0.1 eV, and their lifetimes, which would smooth peaks and dips, are left out.", "A reflectance is a flat surface's at normal incidence, and the colour is that of its mirror reflection in daylight. They and ε are means over polarisations. The film is free-standing and has that mean ε, and the sunlight is AM1.5G. The sphere is far smaller than the wavelength, and a value for a range is a mean over photon energy. The dip is the lowest clear local minimum from 390 to 750 nm, and its place is only rough.", "Local fields would change ε most for light polarised perpendicular to its layers. r²SCAN+rVV10 misplaces the f levels of La, so the transitions from or to them are unreliable.", "The lowest plasmon is taken as the first energy at which ε₁ rises through zero with an ε₂ under 2, or under 5 if that zero is sharp. The strongest peak of energy loss can lie far higher."], "values": {"unscreened_plasma_energy_of_free_electrons_eV": 2.96, "least_unscreened_plasma_energy_over_polarisations_eV": 0.28, "polarisation_of_plasmon_and_onset": "across c", "lowest_plasmon_eV": 3.57, "interband_onset_eV": null, "width_of_clear_window_above_plasmon_eV": 2.12, "reflectance_percent": {"450 nm": 36, "550 nm": 43, "633 nm": 37, "650 nm": 39}, "permittivity_at_633_nm": {"ε1": 2.3, "ε2": 8.9}, "dip_in_reflectance": {"wavelength_nm": 620, "reflectance_percent": 36}, "interband_ε2": {"0.5 eV": 20, "0.75 eV": 6.9, "1 eV": 5.4, "1.25 eV": 4.8, "1.5 eV": 7.7, "2 eV": 9.3, "3 eV": 3.5, "5 eV": 0.41}, "colour_CIELAB": {"L*": 69, "a*": -4, "b*": 5, "C*": 6}, "sunlight_absorbed_by_an_opaque_piece_percent": 50, "daylight_through_a_10_nm_film_percent": 48, "width_of_hyperbolic_range_eV": 1.16, "absorption_of_a_small_sphere_in_water_um2_per_um3": {"400 to 700 nm": 41, "700 to 1350 nm": 15}, "mean_interband_ε2_from_800_to_2500_nm": 7.2}, "structure": {"cell": {"a": 7.196, "c": 27.819}, "sites": [["La", "18f", 0.0009, 0.3426, 0.9417], ["Se", "3a", 0, 0, 0], ["Cl", "6c", 0, 0, 0.3336], ["Cl", "18f", 0.0013, 0.3259, 0.1183]], "relaxed_in": "r²SCAN+rVV10", "starting_structure": "a calculated one from the Alexandria database"}, "ground_state": {"method": "r²SCAN+rVV10", "program": "dft", "energy_above_hull_meV_per_atom": 62, "magnetic_order": "none"}, "notes_on_the_results": {"notes": ["The free electrons' plasma energy is 2.96 eV (3.6 across c and 0.3 along c). The plasmon is given for light polarised across c, where the crystal conducts best. That polarisation's ε₁ first rises through zero at 2.04 eV, but with an ε₂ of 4.6 that is too damped to count as a plasmon. With such a loss a zero counts only if its width is under a fifth of its energy, and this one's width is more than that energy. The lowest zero that is sharp, or has little loss, is the plasmon at 3.57 eV. By axis, the lowest plasmons are: 3.57 eV (a zero at 2.04 eV is too damped) across c and 4.01 eV (a zero at 2.63 eV is too damped) along c.", "Up to 8 eV, the mean ε₂ of the transitions between bands has local peaks of 9.8 at 2.1 eV, 0.59 at 4.7 eV and 3.4 at 6.0 eV. For light polarised across c, the ε₂ of the transitions between bands is already over 1 at 0.3 eV, the lowest energy that is looked at, so no onset is given. But it falls under 1 higher up. Counting only energies below 5 eV, it stays there longest from 3.54 eV, and that stretch ends at 5.69 eV. It stays under 1 from the plasmon up to 5.69 eV, which is a clear window of 2.12 eV.", "At 633 nm, by axis, ε is −0.56 + 3.8i across c and 8.1 + 19i along c. Depending on the polarisation, it reflects 31% across c and 48% along c, a contrast of 17 points.", "Between 0.5 and 5 eV, a small sphere of it in water absorbs with its most prominent peak at 2.97 eV, where its cross-section for each volume is 62 μm² per μm³ and ε is −1.4 + 2.7i for the polarisation that absorbs most. The sphere's plasmon needs ε₁ near −3.5 and a small ε₂.", "From 0.3 eV, the lowest energy that is looked at, to 1.46 eV the crystal is hyperbolic: ε₁ is negative for one polarisation and positive for another, and in both larger in size than ε₂. The loss matters least at 0.72 eV, where ε is −38 + 14i across c and 13 + 0.45i along c. Its upper end is set by the positive ε₁, and just beyond it ε is 14 + 14i along c."]}, "run_times": {"this_property": ["r²SCAN+rVV10 single point with independent-particle optics (15 atoms, 196 k-points, 255 bands, k·p interpolation between the k-points): 44 s on 16 vCPUs (AMD EPYC)."]}}